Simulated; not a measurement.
{"formula": "SrGeO3", "space_group": "Pm-3m", "property": "the electronic and static permittivities, Born charges and optical vibrations at Γ", "method": {"name": "the dielectric response, starting from the crystal as relaxed in r²SCAN+rVV10", "program": "our DFT code", "run_in": "r²SCAN+rVV10", "as_run": ["Our DFT code calculated the response to a field by perturbation theory in r²SCAN, and the vibrations at Γ from displacements in r²SCAN+rVV10, for the relaxed crystal."], "by_quantity": ["birefringence: r²SCAN, of the electrons alone, at long wavelengths; in size", "electronic permittivity: r²SCAN", "refractive index: r²SCAN, of the electrons alone, at long wavelengths"], "in_general": "Perturbation theory gives the electronic permittivity and, except in most magnets, the Born charges. Where it can't take the ground state's functional, another stands in. Harmonic vibrations give the ions' part. Against measurements, r²SCAN's electronic permittivity was typically 5% off (HSE06's 2%), at worst 31% high or 66% low, and the top frequency 3%. Across 120 crystals, r²SCAN's static permittivity was typically 4% off below 20, and 21% above. Our DFT code gives the electrons' response and force constants. A repeat uses VASP. Our own scripts take slopes where runs give only forces or Berry phases, impose symmetry and sum rules, find the modes, and apply Gonze and Lee's formulas."}, "notes": ["Our DFT code calculated the response to a field by perturbation theory in r²SCAN, and the vibrations at Γ from displacements in r²SCAN+rVV10, for the relaxed crystal."], "values": {"electronic_permittivity": "4.24 (in r²SCAN)", "static_permittivity": 19.3, "refractive_index": "2.058 (in r²SCAN)", "birefringence": "0 (in r²SCAN)", "lowest_optical_vibration_at_Γ_in_cm⁻¹": 185, "highest_vibration_at_Γ_without_the_longitudinal_shift_in_cm⁻¹": 629, "highest_vibration_at_Γ_with_the_longitudinal_shift_in_cm⁻¹": 758}, "structure": {"cell": {"a": 3.793}, "sites": [["Sr", "1a", 0, 0, 0], ["Ge", "1b", 0.5, 0.5, 0.5], ["O", "3c", 0, 0.5, 0.5]], "relaxed_in": "r²SCAN+rVV10", "starting_structure": "a measured one from the Crystallography Open Database"}, "notes_on_the_results": {"notes": ["Electronic permittivity ε∞, with the ions held: 4.24. Well below the gap and above the vibrations, the mean gives a refractive index of 2.058.", "Born charges in e, as means over directions: Sr +2.56, Ge +4.52, O −2.36 (principal values −3.56, −1.76 and −1.76).", "Static permittivity, with the ions free and the cell held: 19.3. Of the 15.1 that the ions add to the mean, 11.4 comes from the vibration at 278 cm⁻¹ (kinetic energy 66% O and 34% Ge) and 2.65 from that at 185 cm⁻¹ (58% Sr, 28% Ge and 14% O). The polar vibrations' mean frequency, weighted by what each adds and taken over inverse squares, is 258 cm⁻¹.", "Optical vibrations at Γ, without the longitudinal shift, in cm⁻¹: 185* (×3), 278* (×3), 297 (×3), 629* (×3). Those marked * are infrared-active. The lowest one's kinetic energy is 58% Sr, 28% Ge and 14% O, and the highest one's 97% O. With the field that a long polar wave brings, the highest frequency in any direction is 758 cm⁻¹, and that vibration's kinetic energy is 86% O and 13% Ge."]}, "run_times": {"this_calculation": ["Our DFT code, r²SCAN+rVV10 finite-difference Γ-point phonons with their ground state (5 atoms, 256 k-points): 15 s on 4 vCPUs (AMD EPYC).", "Our DFT code, r²SCAN DFPT permittivity and Born charges with their ground state (5 atoms, 256 k-points, 256-point k-mesh for the density and further k-points of its own for the field's response): 19 s on 4 vCPUs (AMD EPYC).", "Together these used 2.3 vCPU-minutes."]}}